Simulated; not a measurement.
{"material": "amorphous SiO₂/largely crystalline HfO₂ with an oxide layer of 75% Gd and 25% Ge", "family": "dipole layers between amorphous silica and largely crystalline hafnia", "design": {"dopant": "Ge", "codopant": "Gd", "share": 75}, "added_cations_1e14_per_cm2": {"Gd": 5.44, "Ge": 1.81}, "method": "Learned potentials made this structure. NEP89 quenched the two films, and PET-MAD relaxed them, and then, with every mass set to 25 u, melted the middle of the stack at 5000 K, held it at 3200 K for 4.5 ps, cooled it to 1400 K in 9 ps and then to 100 K, and relaxed it. r²SCAN in VASP at 420 eV (PAW, Γ point, dipole correction) then relaxed it for up to 12 steps, towards 0.12 eV/Å. Atoms tagged 0 stayed where the potentials put them, and those tagged 2 moved as one body. A threshold shift is the vacuum step of a blank, which is the same stack with a layer of HfO₂, less this stack's. The learned potential is poor for open 4f shells, so it melted Y in place of Gd, and only the DFT relaxation tells the two apart. There Gd is trivalent, with its 4f electrons held in the core, so their levels are left out of the gap. Our DFT code has no PAW file of Eu, Gd or Yb with 4f in the core, so VASP calculated these cells. The undoped ones are our DFT code's.", "check_against_measurements": "This method missed its check: for six elements, differences between mean shifts were 0.32 V off, where 0.25 was allowed and predicting no change gives 0.44. That supports a large change's direction, and not its size. The other quantities are unchecked. Measured with Gd alone, in other stacks: about −0.35 V from a cap of unknown dose, though +0.11 V without the gate's silicon overlayer (Caraveo-Frescas et al., Applied Physics Letters, 2012). No measured shift was compared for Ge.", "limits": "There is no silicon channel, gate metal or fixed charge, and the layer was put at the interface by hand. The potentials have no explicit long-range electrostatics. PET-MAD's energies favour large dipoles more than r²SCAN's do, so it probably exaggerates differences between layers. The slab's free faces can set its gap. The melt's height is fixed by an assumed volume for each oxide, which the added thickness mostly repeats.", "note": "This is one small glass. Its step scatters from glass to glass by 0.6 to 1.2 V, depending on the layer, so only the mean of many is a prediction. A state's shares are of its weight inside VASP's PAW spheres, and another division would give other shares.", "zero_of_the_shifts": "The blank only adds HfO₂ to HfO₂, which should shift nothing, yet its vacuum step lies 0.26 ± 0.05 V from that of the stack with no layer, for an unknown cause. So the zero of these shifts is unsure by about that much, and those from the blank were mostly more negative than the measured ones.", "threshold_shift_of_all_cells_V": {"mean": -0.382, "standard_error": 0.074, "cells": 127, "mean_from_the_stack_with_no_layer": -0.122}, "r2SCAN": {"vacuum_step_hafnia_less_silica_eV": -0.564, "slab_gap_eV": 3.744, "highest_filled_state_shares": {"O": 0.91, "Si": 0.0, "Hf": 0.05, "Ge": 0.0, "Gd": 0.03}, "lowest_empty_state_shares": {"O": 0.18, "Si": 0.0, "Hf": 0.8, "Ge": 0.0, "Gd": 0.02}, "threshold_shift_V": -0.936, "largest_force_left_eV_per_angstrom": 0.62, "dopants": {"Gd": {"effective_coordination_number": 5.36, "oxygen_bond_angstrom": 2.286, "share_of_its_oxygens_on_Si": 0.44, "share_of_its_oxygens_on_Hf": 0.72}, "Ge": {"effective_coordination_number": 4.9, "oxygen_bond_angstrom": 1.836, "share_of_its_oxygens_on_Si": 0.22, "share_of_its_oxygens_on_Hf": 0.78}}, "Si_O_Si_bridges": 40, "oxygens_on_one_Si": 16, "O_O_bonds": 0}, "structure_from_the_learned_potentials": {"cell_angstrom": [10.5, 10.5, 29.0], "elements": "O Si O O O O Si O O O Si O O O Si O O Si O Si O Si O O O Si O Si Si O Si Si O O O O Si O O O O O Si O O O O O Si Si Si Si O O O O O O O O Si O O Si Si Si O O Si O Si O O Hf O Hf Hf Hf Hf O Hf O Hf Hf O O Hf O Hf O Hf O Hf O O Hf O O O Hf O Hf O O O O O O O O O O Hf O O O O O O O O O O O Hf Hf Hf O Hf O O Hf O O O O Hf O Hf O Hf O O O O Ge Gd O O Ge Gd O O O O Gd O O Gd O O Gd O Gd O", "tags": "010100001001101001000101011101000010001111011110110101011011111010010011112211221221121212112222111112212221122121222111122212211112121112222121111111111111111111111", "positions_angstrom": [[2.121, 7.28, 5.194], [6.402, 8.336, 9.9], [10.264, 1.556, 7.929], [9.414, 5.687, 14.415], [2.691, 8.242, 7.683], [8.355, 8.876, 6.748], [4.831, 10.38, 6.078], [0.05, 10.174, 5.968], [3.234, 9.955, 15.055], [6.27, 8.581, 8.316], [0.687, 0.964, 6.705], [1.624, 10.357, 12.289], [0.822, 2.246, 10.187], [10.127, 7.461, 5.565], [0.418, 9.568, 13.071], [0.096, 8.623, 7.981], [5.405, 4.219, 6.344], [5.518, 5.374, 10.182], [1.073, 3.748, 7.534], [0.381, 2.865, 8.688], [3.674, 9.359, 5.499], [7.001, 2.954, 11.551], [3.021, 3.514, 5.671], [7.879, 8.569, 10.494], [0.8, 4.905, 5.21], [4.259, 9.448, 13.955], [2.521, 5.894, 13.042], [8.478, 6.986, 14.578], [0.868, 6.426, 5.778], [6.546, 4.159, 10.524], [1.425, 3.586, 5.958], [3.498, 0.993, 8.3], [4.831, 1.484, 5.604], [4.603, 10.494, 7.67], [5.427, 9.445, 10.687], [6.742, 6.724, 6.587], [9.913, 8.779, 6.519], [4.023, 2.496, 7.902], [3.241, 0.63, 9.843], [6.407, 1.593, 15.456], [7.255, 10.001, 12.571], [3.707, 3.386, 13.068], [6.857, 8.356, 6.83], [8.768, 0.834, 16.869], [0.958, 8.11, 13.6], [9.853, 3.925, 9.459], [4.268, 5.196, 11.219], [1.055, 6.288, 7.396], [2.332, 7.288, 13.86], [3.883, 5.006, 12.816], [1.317, 7.613, 8.286], [8.288, 8.796, 12.045], [0.813, 2.128, 5.556], [9.814, 9.229, 11.931], [2.126, 0.716, 7.448], [0.393, 3.613, 12.227], [8.584, 2.654, 11.335], [6.137, 9.443, 5.834], [6.218, 1.534, 11.156], [1.658, 7.711, 9.863], [10.056, 3.223, 10.944], [6.619, 3.27, 13.069], [10.128, 10.488, 14.122], [5.452, 5.758, 6.957], [5.932, 0.095, 11.793], [3.242, 7.932, 6.166], [4.287, 6.706, 6.35], [5.99, 6.903, 10.498], [4.372, 2.923, 6.359], [5.309, 5.519, 8.564], [2.725, 10.308, 16.588], [4.963, 5.374, 13.989], [9.321, 9.04, 18.256], [4.554, 4.283, 18.011], [2.582, 3.488, 21.785], [4.333, 4.902, 22.271], [10.412, 1.228, 15.682], [9.563, 0.467, 19.049], [4.332, 10.149, 22.284], [6.087, 6.014, 21.99], [6.052, 6.35, 19.809], [9.581, 3.484, 21.789], [0.832, 4.899, 22.271], [1.989, 6.135, 17.267], [3.671, 3.706, 15.948], [2.582, 0.762, 21.988], [9.285, 4.286, 19.179], [4.331, 8.775, 23.756], [5.398, 3.244, 14.659], [7.828, 3.526, 23.744], [2.848, 8.833, 19.579], [4.656, 0.119, 12.837], [9.583, 2.233, 23.373], [2.582, 8.736, 21.801], [4.329, 3.53, 23.742], [0.833, 10.148, 22.284], [5.571, 8.822, 14.604], [6.38, 6.097, 17.894], [1.124, 10.33, 16.593], [7.307, 2.478, 17.24], [2.718, 7.124, 15.412], [7.834, 4.9, 22.274], [0.832, 6.334, 23.802], [7.584, 7.69, 19.534], [4.333, 1.091, 23.801], [6.08, 3.49, 21.787], [6.08, 8.737, 21.801], [0.615, 4.622, 20.116], [7.798, 5.044, 20.213], [0.833, 1.09, 23.803], [0.835, 3.528, 23.742], [8.891, 8.242, 15.552], [2.583, 7.481, 23.38], [3.87, 2.548, 19.3], [7.838, 6.334, 23.804], [9.582, 0.757, 21.993], [6.084, 0.762, 21.99], [0.869, 9.664, 20.093], [4.623, 7.809, 19.7], [9.563, 6.193, 18.307], [4.542, 5.006, 20.067], [9.584, 6.012, 21.986], [9.581, 8.733, 21.799], [4.332, 6.335, 23.8], [5.579, 1.888, 19.939], [7.831, 10.147, 22.286], [6.083, 2.238, 23.371], [6.252, 0.966, 18.325], [1.941, 3.086, 19.728], [7.958, 10.458, 20.197], [3.956, 6.112, 17.383], [2.583, 2.238, 23.37], [1.671, 7.326, 18.875], [2.581, 6.014, 21.986], [6.253, 3.393, 18.784], [8.646, 2.353, 18.952], [8.085, 7.372, 17.462], [7.833, 1.088, 23.806], [9.584, 7.48, 23.38], [0.833, 8.775, 23.756], [6.084, 7.483, 23.382], [0.853, 2.547, 17.02], [7.828, 8.774, 23.758], [3.339, 1.292, 16.847], [0.794, 5.082, 16.107], [9.758, 4.42, 15.623], [10.086, 7.774, 19.814], [6.584, 8.763, 17.089], [9.518, 2.873, 14.899], [2.361, 2.597, 16.153], [6.198, 9.413, 19.19], [3.338, 9.328, 17.708], [4.41, 10.453, 20.195], [1.713, 1.965, 14.614], [0.633, 1.705, 19.621], [2.848, 9.223, 10.8], [6.049, 3.975, 16.364], [8.758, 4.084, 17.1], [7.336, 10.013, 15.512], [2.433, 4.351, 18.203], [8.095, 7.575, 13.09], [5.222, 6.854, 15.82], [3.464, 8.296, 13.053], [1.952, 2.164, 12.464], [7.294, 6.448, 15.542]]}, "structure_after_r2SCAN": {"cell_angstrom": [10.5, 10.5, 29.0], "elements": "O Si O O O O Si O O O Si O O O Si O O Si O Si O Si O O O Si O Si Si O Si Si O O O O Si O O O O O Si O O O O O Si Si Si Si O O O O O O O O Si O O Si Si Si O O Si O Si O O Hf O Hf Hf Hf Hf O Hf O Hf Hf O O Hf O Hf O Hf O Hf O O Hf O O O Hf O Hf O O O O O O O O O O Hf O O O O O O O O O O O Hf Hf Hf O Hf O O Hf O O O O Hf O Hf O Hf O O O O Ge Gd O O Ge Gd O O O O Gd O O Gd O O Gd O Gd O", "tags": "010100001001101001000101011101000010001111011110110101011011111010010011112211221221121212112222111112212221122121222111122212211112121112222121111111111111111111111", "positions_angstrom": [[2.121, 7.28, 5.194], [6.564, 8.3, 9.854], [10.264, 1.556, 7.929], [9.995, 5.81, 14.119], [2.691, 8.242, 7.683], [8.355, 8.876, 6.748], [4.831, 10.38, 6.078], [0.05, 10.174, 5.968], [3.396, 10.459, 14.903], [6.27, 8.581, 8.316], [0.687, 0.964, 6.705], [1.808, 10.546, 12.227], [0.897, 2.286, 10.154], [10.127, 7.461, 5.565], [0.524, 9.757, 12.828], [0.096, 8.623, 7.981], [5.405, 4.219, 6.344], [5.72, 5.375, 10.112], [1.073, 3.748, 7.534], [0.381, 2.865, 8.688], [3.674, 9.359, 5.499], [7.116, 2.875, 11.305], [3.021, 3.514, 5.671], [8.052, 8.75, 10.24], [0.8, 4.905, 5.21], [4.372, 9.723, 13.892], [2.698, 6.095, 12.911], [8.981, 7.07, 14.196], [0.868, 6.426, 5.778], [6.668, 4.073, 10.281], [1.425, 3.586, 5.958], [3.498, 0.993, 8.3], [4.831, 1.484, 5.604], [4.603, 10.494, 7.67], [5.534, 9.32, 10.691], [6.742, 6.724, 6.587], [9.913, 8.779, 6.519], [4.023, 2.496, 7.902], [3.3, 0.67, 9.85], [6.672, 1.687, 15.138], [7.44, 10.035, 12.406], [3.87, 3.574, 12.879], [6.857, 8.356, 6.83], [9.032, 0.889, 16.519], [1.032, 8.246, 13.216], [9.897, 3.96, 9.451], [4.462, 5.391, 11.124], [1.055, 6.288, 7.396], [2.374, 7.467, 13.714], [4.057, 5.19, 12.706], [1.317, 7.613, 8.286], [8.563, 8.966, 11.747], [0.813, 2.128, 5.556], [10.025, 9.569, 11.559], [2.126, 0.716, 7.448], [0.469, 3.714, 12.18], [8.707, 2.565, 11.236], [6.137, 9.443, 5.834], [6.386, 1.446, 10.857], [1.659, 7.703, 9.858], [10.136, 3.252, 10.927], [6.674, 3.26, 12.768], [10.146, 10.58, 13.888], [5.452, 5.758, 6.957], [6.074, 0.089, 11.642], [3.242, 7.932, 6.166], [4.287, 6.706, 6.35], [6.452, 6.804, 10.401], [4.372, 2.923, 6.359], [5.309, 5.519, 8.564], [2.834, 10.695, 16.457], [5.163, 5.552, 13.825], [9.831, 9.115, 17.815], [4.951, 4.342, 17.559], [3.164, 3.691, 21.308], [4.914, 5.105, 21.794], [10.633, 1.408, 15.361], [10.13, 0.601, 18.5], [4.914, 10.352, 21.807], [6.668, 6.217, 21.514], [6.608, 6.407, 19.311], [10.163, 3.687, 21.312], [1.414, 5.102, 21.794], [2.204, 6.224, 16.986], [4.007, 3.623, 15.673], [3.164, 0.965, 21.511], [9.913, 4.299, 18.722], [4.913, 8.978, 23.279], [5.587, 3.294, 14.43], [8.41, 3.73, 23.266], [3.446, 8.95, 19.188], [4.834, 0.283, 12.689], [10.165, 2.436, 22.896], [3.163, 8.939, 21.324], [4.911, 3.733, 23.265], [1.415, 10.35, 21.807], [5.692, 9.076, 14.494], [6.818, 6.247, 17.404], [1.221, 10.548, 16.451], [7.75, 2.653, 16.805], [2.51, 7.362, 15.303], [8.416, 5.103, 21.797], [1.414, 6.537, 23.325], [8.197, 7.7, 19.06], [4.915, 1.294, 23.324], [6.661, 3.692, 21.31], [6.662, 8.94, 21.324], [1.242, 4.733, 19.671], [8.459, 5.176, 19.702], [1.415, 1.293, 23.326], [1.417, 3.731, 23.264], [9.429, 8.278, 15.192], [3.164, 7.684, 22.903], [4.435, 2.736, 18.98], [8.42, 6.536, 23.327], [10.164, 0.96, 21.516], [6.666, 0.965, 21.513], [1.45, 9.808, 19.619], [5.244, 7.944, 19.17], [10.481, 6.297, 17.677], [5.014, 5.199, 19.61], [10.166, 6.215, 21.509], [10.162, 8.936, 21.322], [4.914, 6.538, 23.323], [6.168, 2.071, 19.511], [8.413, 10.35, 21.809], [6.665, 2.441, 22.894], [6.728, 1.148, 17.892], [2.485, 3.106, 19.378], [8.577, 10.6, 19.722], [4.188, 6.114, 16.935], [3.165, 2.441, 22.893], [2.301, 7.416, 18.587], [3.163, 6.217, 21.509], [6.721, 3.586, 18.353], [9.088, 2.479, 18.515], [8.669, 7.442, 17.025], [8.415, 1.291, 23.329], [10.166, 7.683, 22.903], [1.414, 8.978, 23.279], [6.666, 7.686, 22.905], [0.671, 2.728, 16.852], [8.41, 8.977, 23.28], [3.134, 1.695, 16.939], [1.394, 4.75, 15.581], [10.097, 4.476, 15.295], [10.678, 7.898, 19.385], [7.18, 8.802, 16.67], [9.414, 2.962, 14.714], [2.308, 3.131, 16.104], [6.828, 9.545, 18.753], [3.635, 9.637, 17.358], [4.989, 10.598, 19.758], [1.787, 2.276, 14.505], [1.077, 1.846, 19.312], [2.924, 9.22, 10.761], [6.409, 4.115, 15.987], [9.056, 4.448, 16.775], [7.719, 10.161, 15.057], [2.741, 4.248, 17.676], [8.577, 7.679, 12.72], [5.691, 7.034, 15.578], [3.552, 8.52, 13.073], [2.157, 2.33, 12.336], [7.735, 6.544, 15.057]]}, "run_times": ["melt and quench of 2 cells with the learned potential PET-MAD, 64 runs (165 atoms): 3,140 to 6,475 s each on 4 vCPUs (AMD EPYC, Intel Xeon).", "r²SCAN relaxation in VASP, 128 runs (165 atoms): 1,196 to 7,557 s each on 16 vCPUs (AMD EPYC, Intel Xeon).", "HSE06 single point in VASP, 4 runs (165 atoms): 1,632 to 2,377 s each on 16 vCPUs (AMD EPYC)."]}